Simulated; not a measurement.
{"formula": "Bi2PdIrO8", "space_group": "P2/m", "property": "altermagnetism and spin splitting", "method": {"name": "r²SCAN", "program": "dft", "known_error": "Its classing of a given order agreed with a second analysis for all 137 antiferromagnets in our tests, so it is as sure as the calculated order and structure."}, "notes": ["These values belong to the calculated collinear order, which may well not be the real one, and another order would have others.", "The values leave out spin–orbit coupling.", "The remaining notes are on the crystal's structure and ground state.", "Without a U, r²SCAN can turn an insulating oxide or halide with moments into a metal.", "The magnetic orders were compared without spin–orbit coupling, which is strong on Ir, and can change which is lowest.", "r²SCAN can give a metal moments that are too large, or that the real one lacks, and can choose the wrong order."], "values": {"is_altermagnet": false, "largest_spin_moment_within_a_sphere_μB": 0.6}, "structure": {"cell": {"a": 4.852, "b": 6.651, "c": 4.885, "beta": 90.67}, "sites": [["Bi", "2i", 0, 0.2473, 0], ["Pd", "1g", 0.5, 0, 0.5], ["Ir", "1h", 0.5, 0.5, 0.5], ["O", "2m", 0.2145, 0, 0.201], ["O", "2n", 0.2343, 0.5, 0.2135], ["O", "4o", 0.3179, 0.2575, 0.6647]], "relaxed_in": "r²SCAN", "starting_structure": "a calculated one from the Alexandria database"}, "ground_state": {"method": "r²SCAN", "program": "dft", "energy_above_hull_meV_per_atom": 118, "magnetic_order": "antiferromagnetic"}, "notes_on_the_results": {"notes": ["In the calculated order, spins are opposed in all of the Ir–Ir pairs at 4.85 Å and in all at 4.89 Å. The real crystal's pattern can be another.", "It isn't an altermagnet, since a translation takes one spin's atoms to the other's, which makes the two spins' bands the same at every k-point. None of the orders that were searched is one."]}}